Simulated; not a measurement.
{"formula": "Tl2CuPSe4", "space_group": "I-4", "property": "refractive index and optical absorption", "method": {"name": "r²SCAN+rVV10 by independent particles, moved to HSE06's gap, without excitons, local fields, phonons or spin–orbit coupling", "program": "dft", "known_error": "In our tests on 54 crystals with direct gaps over 1.2 eV, it missed the refractive index measured below the gap by 3% on average, while Abbe numbers were about a quarter too high, and absorption near the edge was often only half the measured."}, "notes": ["Local fields, which are strong in a molecule or a molecular ion, would lower the index most along its bonds, and can halve the birefringence. If p, d or f levels of Tl form a band edge, spin–orbit coupling mixes them, which can shrink the spread between polarisations.", "The onsets share the error of HSE06's gap. In our tests on 80 compounds of Cu or Ag, HSE06 missed the measured gap by 0.35 eV on average, and was usually too narrow.", "Coordinates of k are in the reciprocal axes of the conventional cell.", "The remaining notes are on the crystal's structure and ground state.", "r²SCAN+rVV10 puts Cu's and Ag's filled d levels too high, so such a compound's gap is typically 0.6 to 1.1 eV too narrow, and can close."], "caution": "Some of these results are doubtful; see the notes after them.", "values": {"refractive_index_at_long_wavelengths": 3.02, "electronic_permittivity": 9.12, "refractive_index_at_589_nm": 3.7, "refractive_index_at_589_nm_by_polarisation": {"across c": 3.81, "along c": 3.47}, "birefringence_at_long_wavelengths": 0.302, "birefringence_at_589_nm": 0.343, "abbe_number": null, "onset_of_direct_absorption_at_1_per_μm_eV": 1.73, "onset_above_band_gap_eV": 0.23, "onset_of_direct_absorption_at_10_per_μm_eV": 2.21, "direct_absorption_at_589_nm_per_μm": 6.0, "efficiency_of_an_ideal_solar_cell_0.5_μm_thick_by_direct_absorption_percent": 23.5}, "structure": {"cell": {"a": 7.304, "c": 7.807}, "sites": [["Tl", "2a", 0, 0, 0], ["Tl", "2c", 0, 0.5, 0.25], ["Cu", "2b", 0, 0, 0.5], ["P", "2d", 0, 0.5, 0.75], ["Se", "8g", 0.1398, 0.2752, 0.6027]], "relaxed_in": "r²SCAN+rVV10", "starting_structure": "a calculated one from the Alexandria database"}, "ground_state": {"method": "r²SCAN+rVV10", "program": "dft", "energy_above_hull_meV_per_atom": 42, "magnetic_order": "none"}, "notes_on_the_results": {"notes": ["Every transition is moved up by 0.60 eV, which makes the least direct gap 1.71 eV, as in HSE06. The band gap in HSE06 is 1.50 eV, and without phonons nothing is absorbed between the two.", "The transition across r²SCAN+rVV10's least direct gap, at the zone-boundary point k = (0.5, 0.5, 0.5), is allowed: its Kane energy 2|p|²/m is 1.35 eV, as a mean over polarisations (2.0 across c and 0.00 along c).", "Some polarisation reaches 1 per μm at 1.72 eV, and at 1.99 eV all of them do, a spread of 0.27 eV. By axis, it is first reached at 1.72 eV across c and 1.99 eV along c.", "Up to 9 eV, the mean ε₂, smoothed by 0.1 eV, has peaks of 6.3 at 2.4 eV and 14 at 4.2 eV.", "Light of 589 nm lies above the direct gap, so the index there is the real part of a complex one, which we haven't tested and which can change fast with the wavelength. The mean index doesn't rise from 656 nm to 486, where it is 3.55 and 3.25, so it has no Abbe number.", "Sunlight (AM1.5G) offers 28.9 mA/cm² above the band gap of 1.50 eV, of which a film 500 nm thick on a mirror, with no reflection at its front, absorbs 21.4 by direct transitions. With only the radiative loss of a perfect absorber with that gap, a film's efficiency would be 23.5%.", "Spin–orbit coupling, which is left out, narrows the least direct gap by 0.11 eV, and may move the onsets by as much."]}, "run_times": {"this_property": ["HSE06 single point with band energies (8 atoms, 108 k-points, bands at 4 k-points): 64 s on 16 vCPUs (Intel Xeon).", "r²SCAN+rVV10 single point with independent-particle optics (8 atoms, 96 k-points, 48-point k-mesh for the optics, 96 bands, k·p interpolation between the k-points): 51 s on 4 vCPUs (Intel Xeon).", "r²SCAN+rVV10 single point with independent-particle optics (8 atoms, 96 k-points, 1 k-point for the optics, 13 empty bands): 38 s on 4 vCPUs (Intel Xeon).", "Together these used 23 vCPU-minutes."]}}